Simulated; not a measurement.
{"formula": "MgPa2S5", "space_group": "Pbam", "property": "relaxed structure and formation energy", "method": {"name": "r²SCAN", "program": "dft", "known_error": "On compounds of Pa to Cm in our tests, with or without rVV10, it missed over 50 measured formation enthalpies by 0.07 to 0.08 eV per atom and 147 volumes by 2.2% on average. Its competing phases and elements may have used any of our builds. Put on one zero, their energies agreed within 0.13 meV per atom in nine of ten, but about one magnetic run in fifty ended in another state."}, "notes": ["A learned potential took the relaxation's first steps, and DFT finished it. No distortion of lower symmetry was looked for, except any that an order of spins or orbitals brings, so the crystal may be unstable against one.", "The values with spin–orbit coupling rest on a further run, with no atom moved and the spins started along c. All the others leave it out. With Pa to Cm we haven't tested the coupling's effect on the formation energy against measurement, and it can differ much between functionals and between programs.", "The hull is built from a list of measured and predicted phases of these elements, in the same method. Most of those were relaxed by a learned potential and then loosely by DFT, which in a few left the potential's cell as it was.", "In our tests the cohesive energies of Th to Cm missed by up to 1 eV per atom.", "A label such as S1 counts that element's sites, in the structure's order.", "The formation energy is relative to hcp Mg, tetragonal Pa and orthorhombic S₈.", "Our list of phases has no other structure of this formula, so none was compared.", "Few compounds of Pa have been made, so a missing competing phase is likelier than usual.", "A partly filled 5f shell has several states in r²SCAN, and a calculation can end in one that is up to 0.1 eV per atom above the lowest, with another gap and another ranking of the magnetic orders.", "The moments on protactinium are the spins alone, without the orbital moment, which opposes the spin and is usually as large or larger. The real moments on protactinium, and their order, may be quite different, or they may vanish.", "Protactinium has no stable isotope, so this crystal is radioactive.", "Its two gaps alone don't show whether spin–orbit coupling has inverted the bands.", "r²SCAN can choose the wrong magnetic order, or give one to a crystal that really has none."], "values": {"formation_energy_eV_per_atom": -1.811, "energy_above_hull_meV_per_atom": 52, "cohesive_energy_eV_per_atom": 5.47, "band_gap_eV": 0.25, "gap_is_direct": false, "least_direct_gap_eV": 0.31, "density_g_per_cm3": 6.56, "volume_Å3_per_atom": 20.48, "magnetic_order": "antiferromagnetic", "kind_of_order_is_decided_in_this_method": true, "net_moment_μB_per_formula_unit": 0.0, "formation_energy_with_spin_orbit_eV_per_atom": -1.817, "band_gap_with_spin_orbit_eV": 0.24, "dimensions_of_bonding": 3, "is_polar": false, "nearest_neighbours_Å": {"Mg–S": 2.53, "Pa–S": 2.77}, "neighbours": {"Mg": "6 S (4 at 2.53 and 2 at 2.61 Å) [MgS₆ octahedron, angles 83 to 97°]", "Pa": "8 S at 2.77 to 2.95 Å", "S1": "4 Pa at 2.80 Å", "S2": "1 Mg at 2.61 Å and 4 Pa (2 at 2.84 and 2 at 2.95 Å)", "S3": "2 Mg at 2.53 Å and 2 Pa at 2.77 and 2.79 Å"}, "shortest_distances_of_other_pairs_Å": {"Mg–Mg": 3.78, "Pa–Pa": 3.78}, "lowest_mixture_of_other_formulas": [{"formula": "MgPa8S17", "space_group": "C2/m", "share_of_atoms": 0.812, "formation_energy_eV_per_atom": -1.906, "structure_is_by_analogy": true}, {"formula": "MgS", "space_group": "Fm-3m", "share_of_atoms": 0.188, "formation_energy_eV_per_atom": -1.677, "structure_is_from": "the Materials Project"}], "energy_above_that_mixture_meV_per_atom": 52}, "structure": {"cell": {"a": 7.549, "b": 11.49, "c": 3.777}, "sites": [["Mg", "2a", 0, 0, 0], ["Pa", "4h", 0.0119, 0.3199, 0.5], ["S", "2c", 0, 0.5, 0], ["S", "4g", 0.1882, 0.8092, 0], ["S", "4h", 0.1634, 0.1001, 0.5]], "relaxed_in": "r²SCAN", "before_relaxation": {"source": "a calculated one from the Alexandria database", "space_group": "Pbam", "cell": {"a": 7.455, "b": 11.384, "c": 3.803}, "sites": [["Mg", "2a", 0, 0, 0], ["Pa", "4h", 0.0177, 0.3219, 0.5], ["S", "2c", 0, 0.5, 0], ["S", "4g", 0.1871, 0.8052, 0], ["S", "4h", 0.1659, 0.0983, 0.5]]}}, "notes_on_the_results": {"notes": ["Through its 6 S, Mg shares edges with 2 Mg and 4 Pa, and corners with 8 Pa. Through its 8 S, Pa shares faces with 4 Pa, edges with 2 Mg and 1 Pa, and corners with 4 Mg and 6 Pa.", "The band gap is indirect, from a point near k = (0.28, 0, 0) to Γ. At their nearest, the two edges' k-points lie 0.23 Å⁻¹ apart. The least direct gap lies at Γ. r²SCAN puts the filled 5f levels of protactinium too high and the empty ones too low, so the real gap may be much wider than r²SCAN's. Here k is in the reciprocal axes of the conventional cell."]}, "run_times": {"relaxation_and_ground_state": ["The learned potential PET-MAD, first guess at the structure, which DFT may not use (16 atoms): 9 s on 4 vCPUs (Intel Xeon).", "r²SCAN single point, 2 runs (16 atoms): 21 s (162 k-points, light settings) and 29 s (30 k-points, spin-polarised) on 4 vCPUs (Intel Xeon).", "r²SCAN single point, 17 runs (spin-polarised): from 17 s (16 atoms, 162 k-points, light settings) to 85 s (32 atoms, 81 k-points, light settings) on 16 vCPUs (Intel Xeon), summing to 8.7 min.", "r²SCAN relaxation, 3 runs (spin-polarised): from 33 s (16 atoms, 60 k-points, 5 steps) to 70 s (32 atoms, 72 k-points, 6 steps) on 16 vCPUs (Intel Xeon), summing to 2.7 min.", "r²SCAN single point with band energies, 3 runs (16 atoms, spin-polarised): from 26 s (120 k-points, bands at 13 k-points) to 63 s (120 k-points, bands at 89 k-points) on 16 vCPUs (Intel Xeon), summing to 1.9 min.", "r²SCAN+SOC single point with band energies, 2 runs (16 atoms, 40 k-points): 36 s (with a search for the band edges over many further k-points) and 39 s (bands at 13 k-points) on 16 vCPUs (Intel Xeon).", "Together these used 4.0 vCPU-hours."]}}